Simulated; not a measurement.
{"formula": "Fe4Rh3", "space_group": "I4/mmm", "property": "magnetocrystalline anisotropy and orbital moments", "method": {"name": "r²SCAN with spin–orbit coupling, in the projected form, by second variation, summed by tetrahedra", "program": "dft", "known_error": "On 20 ferromagnetic metals in our tests, given their measured structures and orders, it had the measured easy direction for 16 and the anisotropy constant within a factor of two for 10, but another order can reverse its sign. r²SCAN has no unique form for spins that can tilt. On 60 random magnets with small cells, in the DFT code but with smearing, older PAW data and coarser k-meshes, the spin–orbit part in its multicollinear form, which we trust less, differed from the projected form's by a median of 21%, and had the other sign for 6. In the projected form, second variation came within 10% of self-consistent runs for 56 of the 58 of those that had both."}, "notes": ["The anisotropy is for 0 K, and includes the dipolar energy. We haven't tested the orbital moments against measurements.", "An element's sites are numbered as they come in the structure.", "The remaining notes are on the crystal's structure and ground state.", "r²SCAN puts the magnetic metals Cr, Fe and Co too low in energy beside many of their compounds, so one that has been made can seem unstable, most of all where that element is among its competing phases.", "r²SCAN can give a metal moments that are too large, or that the real one lacks, and can choose the wrong order."], "caution": "The crystal's structure or ground state is in some doubt; see the notes after the results.", "values": {"anisotropy_constant_MJ_per_m3": -0.5, "anisotropy_energy_meV_per_magnetic_atom": -0.071, "easy_plane_at_right_angles_to": "c", "direction_is_clear_of_the_k_point_error": true, "field_that_turns_it_out_of_the_plane_T": 0.65, "spin_magnetisation_T": 1.91, "orbital_moments_μB": {"spins along c": {"Fe1": 0.054, "Fe2": 0.057, "Rh1": 0.058, "Rh2": 0.062}, "spins along a": {"Fe1": 0.055, "Fe2": 0.059, "Rh1": 0.066, "Rh2": 0.075}}}, "structure": {"cell": {"a": 2.913, "c": 21.582}, "sites": [["Fe", "4e", 0, 0, 0.1391], ["Fe", "4e", 0, 0, 0.4286], ["Rh", "2a", 0, 0, 0], ["Rh", "4e", 0, 0, 0.2928]], "relaxed_in": "r²SCAN", "starting_structure": "a calculated one from the Alexandria database"}, "ground_state": {"method": "r²SCAN", "program": "dft", "energy_above_hull_meV_per_atom": 82, "magnetic_order": "ferromagnetic"}, "notes_on_the_results": {"notes": ["Spin–orbit coupling is added to the collinear state by second variation. In r²SCAN the spin moments within atomic spheres are Fe1 3.13, Fe2 3.16, Rh1 1.01, Rh2 0.99 μB. The magnetic atoms are taken to be those of Fe1 and Fe2.", "The spins lie in the plane at right angles to c. Along c they cost 0.071 meV per magnetic atom more, so K = −0.50 MJ/m³, to within about 0.04 from the k-points and how they are summed.", "In meV per magnetic atom, the energy along a less that along c is made of −0.053 from spin–orbit coupling in second variation with smearing, +0.013 from removing the smearing and −0.031 from the dipolar fields between the atoms (without a sample's shape). Half the change in each element's spin–orbit energy is Fe −0.083, Rh +0.037. That splits what two elements cause together equally between them, and would add up to the first part if second order were exact.", "Orbital moments are means over a site's atoms, projected on orthogonalised (Löwdin) atomic orbitals, in second variation, and positive where parallel to the atom's spin.", "As a magnet it has no easy axis, and so no magnetic hardness.", "The dipolar part is summed over the spin density of the run without spin–orbit coupling. It leaves out each atom's field on itself, taking an atom to be all the points that lie nearest to it. With touching spheres as the atoms, it would be −0.0304 meV per magnetic atom, in place of −0.0311.", "In its projected form, r²SCAN sees the spin density only along the direction that is being tested, so a tilt of the spins away from that direction has no exchange field.", "The finest k-mesh has 3,136 points. The directions' energies are summed on it by tetrahedra, which have no smearing but converge more slowly with the k-mesh. The density, the spin and orbital moments and the elements' shares have a Gaussian smearing of 0.1 eV. The PAW data and the cutoff, of 561 eV, are the defaults of the DFT code.", "The remaining notes are on the crystal's structure and ground state.", "The ground state leaves out spin–orbit coupling, which is strong on Rh, and can change or remove the moments, and with them the order and any gap."]}, "run_times": {"this_property": ["r²SCAN single point (7 atoms, 392 k-points, spin-polarised): 44 s on 4 vCPUs (Intel Xeon).", "NumPy and SciPy, dipolar sum over the spin density: 8 s on 4 vCPUs (Intel Xeon).", "r²SCAN single point with force-theorem magnetic anisotropy, continued from the converged state, 2 runs (7 atoms, 392 k-points, spin-polarised): 2.2 min and 6.8 min (3,136-point k-mesh for the non-self-consistent bands) on 4 vCPUs (Intel Xeon).", "Together these used 40 vCPU-minutes."]}}